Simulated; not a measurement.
{"formula": "Ca4MgAl2Si3O14", "space_group": "P1", "property": "surface energy and band edges", "of": {"face": "(1 -1 0)", "terminations": ["O (out of SiO), with Ca at 0.37 Å, AlO2 (out of AlO3) at 1.35 Å and O at 1.74 Å beneath it as cut", "O (out of AlO3), with Ca at 0.30 Å, 2 O at 1.18 Å, Si (out of SiO) at 1.35 Å and O at 1.57 Å beneath it as cut"]}, "method": {"name": "r²SCAN on a slab", "program": "dft"}, "notes": ["The cut isn't flat, but goes round some atoms.", "The cut breaks 18.1 Ca–O (2.35 to 2.73 Å), 1.4 Al–O (1.77 Å) and 1.4 Mg–O (1.90 Å) bonds per nm², besides 1.4 Ca–O (3.06 Å) contacts, for the two new faces together.", "The slab's two sides differ, so its energy and stress are their means, and any pair of numbers is in the order of the terminations.", "The slab is bare and stoichiometric. A learned potential (PET-OMat) chose its cut.", "The remaining notes are on the crystal's structure and ground state.", "The gap in r²SCAN is typically 20 to 30% too narrow, by our tests."], "caution": "Some of these results are doubtful; see the notes after them.", "values": {"mean_surface_energy_J_per_m2": null, "ionisation_energy_eV": null, "electron_affinity_eV": null}, "structure": {"cell": {"a": 5.023, "b": 7.742, "c": 7.777, "alpha": 90.12, "beta": 89.68, "gamma": 89.62}, "sites": [["Ca", "1a", 0, 0, 0], ["Ca", "1a", 0.0238, 0.3421, 0.332], ["Ca", "1a", 0.0233, 0.849, 0.5247], ["Ca", "1a", 0.0347, 0.5292, 0.8442], ["Mg", "1a", 0.5222, 0.1776, 0.6641], ["Al", "1a", 0.5291, 0.6765, 0.1741], ["Al", "1a", 0.5688, 0.8137, 0.8133], ["Si", "1a", 0.4626, 0.0313, 0.3042], ["Si", "1a", 0.4741, 0.3224, 0.0303], ["Si", "1a", 0.585, 0.5349, 0.5222], ["O", "1a", 0.2275, 0.8096, 0.8139], ["O", "1a", 0.266, 0.5389, 0.5169], ["O", "1a", 0.3056, 0.0904, 0.477], ["O", "1a", 0.3316, 0.2924, 0.8483], ["O", "1a", 0.3312, 0.4989, 0.1093], ["O", "1a", 0.3242, 0.8483, 0.2467], ["O", "1a", 0.3469, 0.168, 0.1556], ["O", "1a", 0.7083, 0.6628, 0.6683], ["O", "1a", 0.7283, 0.6058, 0.3442], ["O", "1a", 0.7257, 0.7455, 0.0046], ["O", "1a", 0.7294, 0.3513, 0.5545], ["O", "1a", 0.7383, 0.9995, 0.7567], ["O", "1a", 0.7804, 0.0276, 0.3053], ["O", "1a", 0.792, 0.3239, 0.039]], "relaxed_in": "r²SCAN", "starting_structure": "a calculated one from the Materials Project", "slab": {"atoms": 120, "thickness_A": 21.0, "surface_cell": {"a": 7.78, "b": 9.26, "gamma": 90.1}}}, "ground_state": {"method": "r²SCAN", "program": "dft", "energy_above_hull_meV_per_atom": 35, "magnetic_order": "none"}, "notes_on_the_results": {"notes": ["Those differ slightly, which adds to the error of any difference between the runs, and can by itself fail a check.", "As cut, the slab has an electric field inside, from a polar cut or from charge that passes between its sides, and it wasn't relaxed. Another termination of this face needn't have one. Such a field tilts a slab's levels, and makes its energy depend on its thickness. So its figures are unreliable, and none is given as a value."], "on_the_method": {"known_error": "None applies, since it gives no value."}}, "run_times": {"this_property": ["The learned potential PET-OMat, first guess at the structure, which DFT may not use (24 atoms): 20 s on 4 vCPUs (AMD EPYC).", "The learned potential PET-OMat, screening and relaxations of candidate slabs, 5 runs (at most 128 atoms): from 2.2 min (1 face) to 16 min (12 faces) on 16 vCPUs, summing to 36 min.", "r²SCAN single point, 21 runs: from 13 s (24 atoms, 48 k-points) to 6.7 min (72 atoms, 77 k-points, cell with vacuum) on 16 vCPUs, summing to 47 min.", "r²SCAN single point, 4 runs: from 31 s (24 atoms, 40 k-points) to 2.3 min (72 atoms, 9 k-points, cell with vacuum) on 4 vCPUs (Intel Xeon), summing to 4.2 min.", "r²SCAN single point (24 atoms, 637 k-points): 5 s on one H100 GPU.", "r²SCAN relaxation in a fixed cell, 5 runs (cell with vacuum): from 53 s (48 atoms, 12 k-points, 9 steps) to 5.5 min (72 atoms, 40 k-points, 8 steps) on 16 vCPUs, summing to 10 min.", "HSE06 single point with band energies (24 atoms, 16 k-points, bands at 1 k-point): 23 s on 16 vCPUs (Intel Xeon).", "r²SCAN single point with band energies, 2 runs (24 atoms, bands at 1 k-point): 19 s (16 k-points) and 25 s (24 k-points) on 4 vCPUs (Intel Xeon).", "r²SCAN single point with band energies (96 atoms, 9 k-points, bands at 20 k-points, cell with vacuum): 3.6 min on 16 vCPUs (Intel Xeon).", "HSE06 single point, 2 runs (cell with vacuum): 2.1 min (72 atoms, 4 k-points) and 2.9 min (48 atoms, 12 k-points) on 16 vCPUs (Intel Xeon).", "r²SCAN single point, 2 runs (96 atoms, cell with vacuum): 99 s (9 k-points) and 11 min (49 k-points) on 16 vCPUs (AMD EPYC).", "Together these used 31 vCPU-hours and 5 s of an H100.", "These runs were for 7 cuts of its faces together."]}}